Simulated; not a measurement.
{"formula": "Mn3Au11", "space_group": "C2/m", "property": "a calculation that gave no result", "of": {"calculation": "small strains"}, "method": {"name": "small strains, for the crystal as relaxed in r²SCAN", "program": "The DFT code for the ground state"}, "notes": ["The remaining notes are on the crystal's structure and ground state.", "r²SCAN can give a metal moments that are too large, or that the real one lacks, and can choose the wrong order."], "structure": {"cell": {"a": 9.195, "b": 4.023, "c": 13.017, "beta": 98.16}, "sites": [["Mn", "2a", 0, 0, 0], ["Mn", "4i", 0.4276, 0, 0.6449], ["Au", "2c", 0, 0, 0.5], ["Au", "4i", 0.1411, 0, 0.2154], ["Au", "4i", 0.1402, 0, 0.7109], ["Au", "4i", 0.2845, 0, 0.4288], ["Au", "4i", 0.2871, 0, 0.9307], ["Au", "4i", 0.4316, 0, 0.1421]], "relaxed_in": "r²SCAN", "starting_structure": "a calculated one from the Materials Cloud three-dimensional crystals database, as copied in the data set Massive Atomic Diversity"}, "ground_state": {"method": "r²SCAN", "program": "dft", "energy_above_hull_meV_per_atom": 3, "magnetic_order": "antiferromagnetic"}, "notes_on_the_results": {"notes": ["A strained cell's calculation didn't finish."]}, "run_times": {"this_calculation": ["r²SCAN relaxation in a fixed cell for the elastic constants, out of memory (28 atoms, 11×11×11 k-mesh, spin-polarised): 2.9 min on 32 vCPUs (Intel Xeon)."]}}